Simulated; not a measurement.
{"formula": "Ca2Pd4SnGe3", "space_group": "P-4m2", "property": "Bader charges", "method": {"name": "r²SCAN, with Bader's analysis of the density", "program": "our DFT code", "known_error": "In our tests on over 100 crystals, our DFT code's and VASP's mean charges of an element differed by 0.01 e in the median, and by about 0.3 e at most, in perchlorates, where our DFT code's match a calculation with all the electrons."}, "notes": ["Sites are numbered by element in the order of the structure's list, and are given only where an element's atoms differ by 0.05 e or more.", "A Bader charge is not an oxidation state: in a salt it's usually smaller, and in an alloy it also counts how the atoms share the space.", "Our own script averages the atoms' charges, and gives any maximum of the density on a bond between two like atoms of a non-metal or metalloid to those atoms.", "Electrons between the atoms, as in an electride, count as an atom's unless the density has a maximum there.", "The values leave out spin–orbit coupling."], "values": {"mean_charges_e": {"Ca": 1.45, "Pd": -0.76, "Sn": 0.32, "Ge": -0.05}, "charges_of_unlike_sites_e": {"Pd1": -0.6, "Pd2": -0.6, "Pd3": -0.93, "Ge1": -0.13, "Ge2": -0.02}, "mean_basin_volumes_Å3": {"Ca": 14.2, "Pd": 22.0, "Sn": 21.6, "Ge": 19.3}}, "structure": {"cell": {"a": 4.302, "c": 10.575}, "sites": [["Ca", "2g", 0, 0.5, 0.2417], ["Pd", "1a", 0, 0, 0], ["Pd", "1b", 0.5, 0.5, 0], ["Pd", "2g", 0, 0.5, 0.6462], ["Sn", "1c", 0.5, 0.5, 0.5], ["Ge", "1d", 0, 0, 0.5], ["Ge", "2g", 0, 0.5, 0.8777]], "relaxed_in": "r²SCAN", "starting_structure": "a calculated one from the Alexandria database"}, "ground_state": {"method": "r²SCAN", "program": "our DFT code", "energy_above_hull_meV_per_atom": 30, "magnetic_order": "none"}, "run_times": {"this_property": ["Our DFT code, r²SCAN single point with Bader charges (10 atoms, 432 k-points): 48 s on 4 vCPUs (AMD EPYC)."]}}